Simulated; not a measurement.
{"formula": "V3Co4Ga", "space_group": "P4/mmm", "property": "magnetic ground state among collinear orders", "method": {"name": "r²SCAN", "program": "dft", "known_error": "On metals of V to Ni other than oxides and halides in our tests, it told rightly whether a magnet has a net moment or is an antiferromagnet in 82 of 96, made strong magnets' net moments 14% too large on average, and gave moments to 13 of 22 that have no magnetic order. Its competing phases and elements may have used any of our builds. Put on one zero, their energies agreed within 0.13 meV per atom in nine of ten, but about one magnetic run in fifty ended in another state."}, "notes": ["The moments are spins alone, and a site's is that within a sphere whose radius is about 0.4 of its atom's shortest bond.", "A label such as V1 counts that element's sites, in the structure's order.", "The polarisation is averaged over about 0.1 eV.", "Moments that are too large can reverse the polarisation's sign, as they do in iron.", "r²SCAN puts the magnetic metals Cr, Fe and Co too low in energy beside many of their compounds, so one that has been made can seem unstable, most of all where that element is among its competing phases.", "In our tests r²SCAN made most magnetic metals' net moments too large, a few by over half. A weak moment can be several times too large, and even a large one may not be real."], "caution": "Some of these results are doubtful; see the notes after them.", "values": {"magnetic_order": "ferromagnetic", "kind_of_order_is_decided_in_this_method": true, "net_moment_μB_per_formula_unit": 6.0, "magnetisation_T": 0.74, "site_moments_μB": {"V1": 0.54, "V2": 0.14, "V3": 0.39, "Co": 1.33}, "spin_polarisation_at_fermi_level_percent": 96, "list_of_orders": [{"order": "parallel spins", "energy_meV_per_magnetic_atom": 0}, {"order": "spins opposed in none of the Co–V1 pairs at 2.48 Å, none of the Co–Co pairs at 2.86 Å, none at 2.87 Å and all at 2.90 Å (0.9 μB on V)", "energy_meV_per_magnetic_atom": 33}, {"order": "spins opposed in half of the Co–V1 pairs at 2.48 Å, all of the Co–Co pairs at 2.86 Å, none at 2.87 Å and none at 2.90 Å (0.2 μB on V)", "energy_meV_per_magnetic_atom": 45}]}, "structure": {"cell": {"a": 4.066, "c": 5.753}, "sites": [["V", "1a", 0, 0, 0], ["V", "1b", 0, 0, 0.5], ["V", "1c", 0.5, 0.5, 0], ["Co", "4i", 0, 0.5, 0.2482], ["Ga", "1d", 0.5, 0.5, 0.5]], "relaxed_in": "r²SCAN", "starting_structure": "a calculated one from the Alexandria database"}, "ground_state": {"method": "r²SCAN", "program": "dft", "energy_above_hull_meV_per_atom": 26}, "notes_on_the_results": {"notes": ["By their coarse meshes of k-points, the list's energies can be several meV off.", "This is the lowest state found from 16 collinear starts. The list's distances and energies, per magnetic atom, are from rougher runs with fewer k-points, on the structure relaxed from parallel spins. With the two compared states relaxed and with the full k-points, the best other state lies 23 meV per magnetic atom higher. The list leaves out further states, from +67 up. The atoms that count as magnetic here are 1/3 of the V and all of the Co."]}}